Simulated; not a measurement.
{"formula": "CsNbSe3", "space_group": "Cmc2_1", "property": "orbital make-up of the electronic states", "method": {"name": "r²SCAN+rVV10, with Löwdin's projections of the states", "program": "our DFT code", "known_error": "In our tests on 61 crystals, our DFT code and VASP agreed within 0.05 eV on a centre and 1 point on a share nine times in ten, but another choice of orbitals often changes a share by 10 to 60% of itself, and typically moves a centre by 0.1 eV, or by 0.3 for an early metal's d and 0.7 for a metal's p."}, "notes": ["Our DFT code projects the states on free atoms' orbitals, made orthogonal by Löwdin's method, and our own script averages over energy, so counts and shares are approximate.", "A shell's centre is the mean energy of the middle 80% of its filled states, over all its element's atoms, and its marks are the means around their 10% and 90% points. Its count includes its share of the bonds, so a formally empty shell has one too.", "Energies are from the valence-band top, and states are counted down to −17 eV. A shell may have gaps between its marks, so its centre is a mean and needn't be a level. Weight in a distant band can pull a mark far out, and the centre too.", "The shares of the highest filled and the lowest empty state are means over any states that are degenerate with them. Those within 0.3 eV can differ, since a flatter band nearby can outweigh that state.", "The rest of the states lies in shells that aren't named, such as most elements' outer s, or in no orbital, as between the atoms. Most metals' empty p shells aren't projected on, so their neighbours' counts and shares take in part of that weight.", "The empty d shell of Cs isn't projected on, so the other atoms' shares take in part of that weight.", "These states are calculated without spin–orbit coupling, which would split Cs 5p and Se 4p."], "caution": "The crystal's structure or ground state is in some doubt; see the notes after the results.", "values": {"filled_shells": {"Cs 5p": {"electrons_per_atom": 6.0, "centre_eV": -8.18, "lower_mark_eV": -8.3, "upper_mark_eV": -7.9}, "Nb 4d": {"electrons_per_atom": 3.9, "centre_eV": null, "lower_mark_eV": null, "upper_mark_eV": -1.4}, "Se 4p": {"electrons_per_atom": 4.5, "centre_eV": -2.48, "lower_mark_eV": -4.1, "upper_mark_eV": -0.9}}, "shares_within_0.3_eV_of_the_valence_band_top_percent": {"Se 4p": 97, "Nb 4d": 1, "the rest": 1}, "shares_within_0.3_eV_of_the_conduction_band_bottom_percent": {"Se 4p": 52, "Nb 4d": 43, "the rest": 5}, "shares_of_the_highest_filled_state_percent": {"Se 4p": 99, "the rest": 1}, "shares_of_the_lowest_empty_state_percent": {"Se 4p": 63, "Nb 4d": 33, "the rest": 4}}, "structure": {"cell": {"a": 7.546, "b": 12.975, "c": 6.169}, "sites": [["Cs", "4a", 0, 0.1584, 0], ["Nb", "4a", 0, 0.4718, 0.22], ["Se", "4a", 0, 0.3457, 0.5256], ["Se", "8b", 0.2398, 0.4131, 0.9928]], "relaxed_in": "r²SCAN+rVV10", "starting_structure": "a calculated one from the Alexandria database"}, "ground_state": {"method": "r²SCAN+rVV10", "program": "our DFT code", "energy_above_hull_meV_per_atom": 0, "magnetic_order": "none"}, "notes_on_the_results": {"notes": ["Part of Nb 4d lies far down, among the s bands, which pull its lower mark down to −8.4 eV, and can pull its centre too, which comes out at −3.21 eV, so neither is given as a value.", "The highest energy at which Cs 5p holds most of the states is −8.05 eV, and the next band begins 3.05 eV above that.", "The remaining notes are on the crystal's structure and ground state.", "In r²SCAN+rVV10, a gap as narrow as this crystal's is often half the real one, or less."]}, "run_times": {"this_property": ["Our DFT code, r²SCAN+rVV10 single point with density of states (10 atoms, 5×5×5 k-mesh, 9×9×9 k-mesh for the density of states): 40 s on 16 vCPUs (AMD EPYC)."]}}